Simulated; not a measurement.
{"formula": "La3Ga11", "space_group": "Immm", "property": "Bader charges", "method": {"name": "r²SCAN, with Bader's analysis of the density", "program": "our DFT code", "known_error": "In our tests on over 100 crystals, our DFT code's and VASP's mean charges of an element differed by 0.01 e in the median, and by about 0.3 e at most, in perchlorates, where our DFT code's match a calculation with all the electrons."}, "notes": ["Sites are numbered by element in the order of the structure's list, and are given only where an element's atoms differ by 0.05 e or more.", "A Bader charge is not an oxidation state: in a salt it's usually smaller, and in an alloy it also counts how the atoms share the space.", "Our own script averages the atoms' charges, and gives any maximum of the density on a bond between two like atoms of a non-metal or metalloid to those atoms.", "Electrons between the atoms, as in an electride, count as an atom's unless the density has a maximum there."], "values": {"mean_charges_e": {"La": 1.38, "Ga": -0.38}, "charges_of_unlike_sites_e": {"Ga1": -0.28, "Ga2": -0.33, "Ga3": -0.36, "Ga4": -0.44}, "mean_basin_volumes_Å3": {"La": 22.7, "Ga": 20.0}}, "structure": {"cell": {"a": 4.401, "b": 9.99, "c": 13.104}, "sites": [["La", "2a", 0, 0, 0], ["La", "4i", 0, 0, 0.3239], ["Ga", "2d", 0.5, 0, 0.5], ["Ga", "4h", 0, 0.2215, 0.5], ["Ga", "8l", 0, 0.2675, 0.1471], ["Ga", "8l", 0, 0.3713, 0.3349]], "relaxed_in": "r²SCAN", "starting_structure": "a calculated one from the Alexandria database"}, "ground_state": {"method": "r²SCAN", "program": "our DFT code", "energy_above_hull_meV_per_atom": 32, "magnetic_order": "none"}, "run_times": {"this_property": ["Our DFT code, r²SCAN single point with Bader charges (14 atoms, 324 k-points): 19 s on 16 vCPUs (AMD EPYC)."]}}